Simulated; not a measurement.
{"formula": "Rb2TlI3", "space_group": "C2/m", "property": "electric field gradients and quadrupole couplings", "method": {"name": "r²SCAN+rVV10", "program": "dft", "known_error": "In our tests on 74 crystals, 83 quadrupole couplings of various elements lay typically 10% from the measured ones, and within 25% four times in five, though small ones can be far off."}, "notes": ["The gradients are for atoms at rest. Vzz is the tensor's principal value of largest size. A coupling is the size of eQVzz/h, for the isotope's tabulated quadrupole moment Q (Stone, IAEA, INDC(NDS)-0833, 2021). A site's number counts its element's sites in the structure's order.", "Spin–orbit coupling is left out, which can move the gradients at and beside Tl and I. In our tests it moved some heavy elements' by next to nothing, and Bi's in Bi₂Se₃ by over half.", "We haven't compared a gradient at Tl with measurement, so the known error doesn't cover it.", "The remaining notes are on the crystal's structure and ground state.", "Without spin–orbit coupling, the gap in r²SCAN+rVV10 of a halide of Tl or Pb is typically about 10% too narrow.", "With spin–orbit coupling a gap in r²SCAN+rVV10 is usually too narrow, so it needn't be nearer the real one than the gap without."], "structure": {"cell": {"a": 8.798, "b": 15.244, "c": 8.808, "beta": 109.47}, "sites": [["Rb", "2a", 0, 0, 0], ["Rb", "2d", 0, 0.5, 0.5], ["Rb", "4g", 0, 0.3351, 0], ["Tl", "4h", 0, 0.1673, 0.5], ["I", "4i", 0.2402, 0, 0.7412], ["I", "8j", 0.249, 0.1701, 0.2576]], "relaxed_in": "r²SCAN+rVV10", "starting_structure": "a calculated one from the Alexandria database"}, "values": {"sites": {"Rb1": {"Vzz_1e21_V_per_m2": -0.94, "asymmetry": 0.38, "isotope": "87Rb", "quadrupole_coupling_size_MHz": 3.03, "highest_NQR_line_MHz": 1.55}, "Rb2": {"Vzz_1e21_V_per_m2": 0.72, "asymmetry": 0.04, "isotope": "87Rb", "quadrupole_coupling_size_MHz": 2.31, "highest_NQR_line_MHz": 1.16}, "Rb3": {"Vzz_1e21_V_per_m2": -0.6, "asymmetry": 0.42, "isotope": "87Rb", "quadrupole_coupling_size_MHz": 1.93, "highest_NQR_line_MHz": 0.994}, "Tl": {"Vzz_1e21_V_per_m2": 0.46, "asymmetry": 0.04}, "I1": {"Vzz_1e21_V_per_m2": -4.79, "asymmetry": 0.17, "Vzz_axis": "towards a neighbouring Rb", "isotope": "127I", "quadrupole_coupling_size_MHz": 79.7, "highest_NQR_line_MHz": 23.8}, "I2": {"Vzz_1e21_V_per_m2": -4.87, "asymmetry": 0.14, "Vzz_axis": "towards a neighbouring Rb", "isotope": "127I", "quadrupole_coupling_size_MHz": 81.1, "highest_NQR_line_MHz": 24.2}}}, "ground_state": {"method": "r²SCAN+rVV10", "program": "dft", "energy_above_hull_meV_per_atom": 12, "magnetic_order": "none"}, "notes_on_the_results": {"notes": ["By Löwdin's projections, I1's p orbital along the axis of Vzz holds 1.91 electrons, and the two across it 1.84 each on average; I2's p orbital along the axis of Vzz holds 1.91 electrons, and the two across it 1.84 each on average. These counts move charge from anions to cations, so they compare only between sites with like neighbours, and to about 0.03 electron. In our tests an imbalance of under 0.2 electron followed the gradient poorly."]}, "run_times": {"this_property": ["r²SCAN+rVV10 single point with electric field gradients (12 atoms, 80 k-points): 13 s on 16 vCPUs (Intel Xeon).", "r²SCAN+rVV10 single point (12 atoms, 80 k-points): 21 s on 16 vCPUs (Intel Xeon).", "Together these used 9.1 vCPU-minutes."]}}